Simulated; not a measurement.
{"property": "capture of carriers at a defect's level", "host": "silicon", "formula": "Si", "space_group": "Fd-3m", "defect": "an interstitial C next to an interstitial H", "symbol": "C_i–H_i", "level": "(+1/0)", "series": ["Capture at the levels of C_i–H_i in silicon", "Capture at the (+1/0) level of C_i in silicon, alone and with a neighbouring defect", "Capture at the (+1/0) level of H_i in silicon, alone and with a neighbouring defect"], "method": "Every value is calculated by DFT, and not measured, in our plane-wave PAW DFT code. Each is under its method's name: the screened hybrid HSE06; DD-r²SCAN, which is r²SCAN with a share of 1/ε∞ = 0.089 of unscreened exact exchange; the middle-range hybrid HISS; or plain r²SCAN, whose gap is too narrow. The cell has 216 sites, on r²SCAN's lattice, with a shifted 2×2×2 k-mesh and smooth cutoffs centred on 480 eV (HSE06 and HISS) and 510 eV (DD-r²SCAN and r²SCAN). Each charge's start came from a search of many sites, shapes and spins in r²SCAN and HSE06, on an earlier build. HSE06 relaxed those starts. To find two states that a downhill path joins, one charge's structure is then given the other charge and relaxed. Each method relaxed both states at those spins, and followed each along the line through the minima, with closed shells kept unpolarised. Lower electronic states were searched for at both minima's structures, and not at the other points. The points take a looser SCF tolerance than the default, which moved a test's energy by under 0.2 meV. Where the carrier leaves its orbital on the defect, the difference of the two curves is extended as a straight line. Levels have Kumagai and Oba's correction (Phys. Rev. B 89, 195205), and count from that method's own band edges. Cross-sections follow Alkauskas, Yan and Van de Walle (Phys. Rev. B 90, 075202), on each method's anharmonic curves. All take HSE06's electron–phonon coupling with the bands within 26 meV of the edge, uncorrected for the cell's charge, and a point charge's Sommerfeld factor at HSE06's harmonic mean mass. That analysis is by our own code. There is no spin–orbit coupling, dispersion term, vibrational entropy or narrowing of the gap by vibrations.", "lab_check": {"result": "This kind missed most of the marks that were set before it was compared with measurements. Only its levels passed. The figures are HSE06's, mostly for Si, Ge and GaN, and no gate oxide or silicon nitride was checked.", "levels": "Passed in HSE06 and DD-r²SCAN, and missed in the other two. 55 of 57 were found, and missed by 0.13 eV on average (10% of the gap), and by up to 0.67. DD-r²SCAN's missed by 0.13, HISS's by 0.18 and r²SCAN's by 0.28. Differences within a host missed by 0.14 eV, which is 90% of their mean size, though those over 0.2 eV had the right sign in 93% of pairs. The only three in oxides (Ga₂O₃ and ZnO) were all about 0.4 eV too shallow (34 to 71% of their depth). HSE06's gaps of GaN and AlN are 8% too narrow, and the other hybrids' 5 to 16% too wide. Oxides' gaps may be further off.", "relaxation_energies": "Missed. 20 were too large by 0.17 eV on average (53% of the measured mean), as an offset and not a factor, and the other hybrids' were larger still. In GaN about 0.07 eV of that comes from how the measured ones are defined. Changes within a host were good to 28%, and those over 0.1 eV had the right sign in 96% of pairs. Ten phonon energies were 37% too low, largely as they leave out the ions beyond the cell.", "light": "Missed. All 16 energies were too low, by 0.45 eV on average (17%; DD-r²SCAN's missed by 12% and HISS's by 11%) and by up to 1.3 in ZnO, though changes over 0.2 eV within a host all had the right sign. Ten widths in GaN were within 11% on average, but their order was unreliable.", "cross_sections": "Missed badly. 30 of 44 got a value. The 16 that release under three times their relaxation energy were off by a median factor of 10, and by up to 10⁵. The other 14 were off by a median factor of about 6,000, and by up to 10¹⁰ or more, nearly all too low, as were all 7 at attractive centres.", "barriers": "Missed. The cross-sections' own had a value for only 11, which missed by 0.02 eV on average, or as much as their size. Of the 16 classical barriers on the curves, 8 were under 0.1 eV, and the rest were 0.12 to 2.3 eV. So a high barrier or a small cross-section here doesn't show that the real capture is slow."}, "known_error": "A random sample, of 69 levels of 25 defects, was repeated in HSE06 in a cell about twice as large, at one k-point. In gaps over 2 eV the levels moved by 0.3% of the gap on average, the relaxation energies by 1.5% of their mean and the barriers by 5% of theirs. In narrower gaps those were 1.3%, 7% and 27%, the last mostly in a few cases. Cross-sections typically moved under twofold, but at worst by over 10⁵ (in Ge). By the later, fuller set of those repeats, about one in nine distances between the minima, and one in seven Huang–Rhys factors, moved by 10% or more. Searching 26 crossings in all coordinates changed their barriers by about 20% of their mean, and lowered 5 by over 0.1 eV. In a small cell, VASP's HSE06 repeated 172 sums of the two relaxation energies to 0.3% of their mean in the wider gaps, and to 0.5% in the narrower. In one more it ended in another electronic state, and was 55% higher. A barrier that rests on an extended curve is rough. Searching 61 defects again, with three times the random moves, found a lower state at 7 of their 183 stable charges (4%).", "definitions": "Q is the mass-weighted distance along the straight line from the higher charge's minimum (x = 0) to the lower's (x = 1). A charge's relaxation energy is its energy at the other's structure above its own minimum. Its phonon energy is from the cell's curvature along Q about that minimum, and its Huang–Rhys factor counts the phonons in its relaxation. A barrier on the curves is the least classical energy at which the two states meet, with the carrier at its band's edge. Tunnelling or a crossing off the line can make a real activation energy far lower, and a repulsive centre's field adds to it. Marcus's is (released − λ)²/4λ, for the mean relaxation energy λ, where the two are within twofold. A capture is inverted if it releases more than the final charge's relaxation energy. Light's energies are vertical ones, between the level and that band's edge. They're given where they lie in the gap and both charges keep the carrier on the defect, and don't show that it glows. A width is at half height, for a Gaussian. It takes one vibration along the line for all those in the cell, and so is narrower than they would give wherever soft and stiff ones both take part. A cross-section is for direct capture by many phonons alone, into one final structure, and is the coefficient over √(3kT/m), with the density-of-states mass. It leaves out capture through excited or hydrogen-like states, other vibrations, Auger capture and light, so a real one can be far larger. The carrier is taken to be in its band, though many oxides trap holes by themselves. A host's atom between the sites, with an empty site beside it, has sometimes just swung aside by about 1 Å, with its bonds whole. A small v is a vacancy.", "notes_with_values_in_HSE06_unless_they_name_another_method": ["Some of these results are doubtful; see the notes after them."], "band_gap_eV": {"HSE06": 1.14, "DD-r²SCAN": 1.15, "HISS": 1.42, "r²SCAN": 0.77}, "level_above_valence_band_eV": {"HSE06": 0.58, "DD-r²SCAN": 0.51, "HISS": 0.76, "r²SCAN": 0.31}, "distance_between_the_minima_u½Å": {"HSE06": 1.98, "DD-r²SCAN": 1.92, "HISS": 1.81, "r²SCAN": 1.91}, "longest_move_of_an_atom_Å": {"HSE06": 0.34, "DD-r²SCAN": 0.33, "HISS": 0.31, "r²SCAN": 0.33}, "states": [{"charge": 1, "net_spin_μB": 0, "structure_in_HSE06": "One C lies between the sites, with 1 H at 1.10 Å and 3 Si at 1.80 to 1.92 Å. One H lies between the sites, with 1 C at 1.10 Å and 6 Si at 2.30 to 2.68 Å. Those two atoms are 1.10 Å apart.", "relaxation_energy_eV": {"HSE06": 0.19, "DD-r²SCAN": 0.19, "HISS": 0.21, "r²SCAN": 0.17}, "phonon_energy_meV": {"HSE06": 21, "DD-r²SCAN": 21, "HISS": 23, "r²SCAN": 20}, "Huang_Rhys_factor": {"HSE06": 9.3, "DD-r²SCAN": 8.8, "HISS": 8.8, "r²SCAN": 8.2}}, {"charge": 0, "net_spin_μB": 1, "structure_in_HSE06": "One C lies between the sites, with 1 H at 1.10 Å and 3 Si at 1.84 to 1.91 Å. One H lies between the sites, with 1 C at 1.10 Å and 6 Si at 2.32 to 2.70 Å. Those two atoms are 1.10 Å apart. Of the host's other atoms, these have drawn apart: Si–Si from 2.36 to 3.14 Å.", "relaxation_energy_eV": {"HSE06": 0.09, "DD-r²SCAN": 0.09, "HISS": 0.09, "r²SCAN": 0.08}, "phonon_energy_meV": {"HSE06": 20, "DD-r²SCAN": 20, "HISS": 21, "r²SCAN": 20}, "Huang_Rhys_factor": {"HSE06": 4.5, "DD-r²SCAN": 4.3, "HISS": 4.3, "r²SCAN": 3.9}}], "electron_capture": {"reaction": "C_i–H_i(+1) + e⁻ → C_i–H_i(0)", "centre": "attractive", "energy_released_eV": {"HSE06": 0.56, "DD-r²SCAN": 0.64, "HISS": 0.66, "r²SCAN": 0.46}, "barrier_on_the_curves_eV": {"HSE06": "not found, as the level stops moving", "DD-r²SCAN": "not found, as the level stops moving", "HISS": "not found, as the level stops moving", "r²SCAN": "not found, as the level stops moving"}, "emitted_light_eV": {"HSE06": 0.47, "DD-r²SCAN": 0.55, "HISS": 0.57, "r²SCAN": 0.38}, "its_width_at_0_K_eV": {"HISS": 0.04}, "absorbed_light_that_frees_the_carrier_eV": {"HSE06": 0.75, "DD-r²SCAN": 0.82, "HISS": 0.87, "r²SCAN": 0.63}, "no_cross_section": "The curves give none."}, "hole_capture": {"reaction": "C_i–H_i(0) + h⁺ → C_i–H_i(+1)", "centre": "neutral", "energy_released_eV": {"HSE06": 0.58, "DD-r²SCAN": 0.51, "HISS": 0.76, "r²SCAN": 0.31}, "barrier_rests_on_an_extended_curve_in": "HSE06 and HISS", "barrier_on_the_curves_eV": {"HSE06": "0.2 to 0.7, by where the extension begins", "DD-r²SCAN": 0.38, "HISS": "0.4 to 1.4, by where the extension begins", "r²SCAN": 0.05}, "emitted_light_eV": {"HSE06": 0.39, "DD-r²SCAN": 0.33, "HISS": 0.56, "r²SCAN": 0.15}, "its_width_at_0_K_eV": {"HSE06": 0.15, "DD-r²SCAN": 0.14, "HISS": 0.16}, "absorbed_light_that_frees_the_carrier_eV": {"HSE06": 0.67, "DD-r²SCAN": 0.6, "HISS": 0.86, "r²SCAN": 0.39}, "direct_multiphonon_cross_section_at_300_K_cm²": {"DD-r²SCAN": 1.9e-18, "r²SCAN": 5.6e-16}, "in_HSE06": {"coupling_eV_per_u½Å": 0.0057, "coupling_taken_at": "C_i–H_i(+1)", "Sommerfeld_factor_at_300_K": 1.0}}, "agreement_between_methods": {"the_level_lies": {"in the gap's upper half": "HSE06 and HISS", "in the gap's lower half": "DD-r²SCAN and r²SCAN"}, "the_electron's_capture_is": {"inverted": "HSE06, DD-r²SCAN, HISS and r²SCAN"}, "the_hole's_capture_is": {"inverted": "HSE06, DD-r²SCAN, HISS and r²SCAN"}, "range_of_λ_among_the_hybrids_as_percent_of_its_mean": 9}, "atoms_in_HSE06": {"orbital_that_takes_the_carrier": "By Löwdin's projections at x = 0.5 and one k-point, which can make like atoms differ, it has 49% on Si1 (mostly p), and 8% on the half of the atoms that is furthest from the defect.", "bonds_and_near_distances_that_change_most_Å_from_+1_to_0": ["Si1–C1 1.798 → 1.836", "Si2–C1 1.919 → 1.891", "Si9–Si13 2.408 → 2.431", "Si11–Si8 2.352 → 2.332", "Si8–Si12 2.352 → 2.334", "Si7–Si10 2.332 → 2.315"], "columns": "atom | place at x = 0, in Å from the defect's middle | move to x = 1, in Å | moments at x = 0 and 1, in μB", "nearest_atoms": ["H1 | 0.39 0.39 -0.03 | -0.01 -0.01 0.02 | 0.00 0.00", "C1 | -0.39 -0.39 0.03 | -0.01 -0.01 0.01 | 0.00 0.03", "Si1 | -0.61 -0.60 1.80 | -0.25 0.23 0.01 | 0.00 0.36", "Si2 | 0.62 -1.92 -0.53 | -0.01 0.01 0.03 | 0.00 0.02", "Si3 | -1.92 0.62 -0.53 | 0.02 -0.01 -0.03 | 0.00 0.04", "Si4 | 2.07 2.07 1.09 | -0.01 -0.01 0.01 | 0.00 0.00", "Si5 | 2.15 -0.64 -1.76 | -0.01 -0.01 0.00 | 0.00 0.01", "Si6 | -0.64 2.15 -1.76 | 0.01 0.00 -0.02 | 0.00 0.01", "Si7 | 0.86 0.86 2.75 | -0.03 -0.01 -0.01 | 0.00 0.04", "Si8 | -2.12 -2.12 2.61 | 0.02 0.01 0.01 | 0.00 0.05", "Si9 | -3.23 1.95 1.06 | 0.04 -0.04 -0.01 | 0.00 0.05", "Si10 | -0.66 2.17 3.94 | 0.03 0.01 0.01 | 0.00 0.02", "Si11 | -0.63 -3.41 3.89 | -0.01 0.00 -0.01 | 0.00 0.03", "Si12 | -3.41 -0.63 3.89 | 0.00 -0.04 0.00 | 0.00 0.02", "Si13 | -4.65 3.37 -0.27 | 0.01 -0.01 0.02 | 0.00 0.04"]}, "curves_in_HSE06": {"columns": "x | Q in u½Å | the cell's energy in eV above its own minimum, of C_i–H_i(+1) | of C_i–H_i(0). Brackets mark a point that the curve leaves out, as one charge's electrons are changing their state there or before it, and a dash one that wasn't obtained.", "points": ["-3.37 | -6.69 | 2.485 | –", "-2.49 | -4.95 | 1.388 | –", "-1.66 | -3.28 | 0.608 | (0.436)", "-0.83 | -1.65 | 0.149 | 0.154", "0.00 | 0.00 | 0.000 | 0.088", "0.25 | 0.50 | 0.013 | 0.063", "0.50 | 0.99 | 0.050 | 0.034", "0.75 | 1.49 | 0.111 | 0.010", "1.00 | 1.98 | 0.195 | 0.000", "1.88 | 3.72 | (0.650) | 0.175", "2.58 | 5.12 | (1.198) | 0.622", "3.32 | 6.58 | (1.998) | 1.429", "4.03 | 7.98 | – | 2.712"]}, "host_crystal": {"primitive_cell_Å": ["0.0000 2.7221 -2.7221", "-2.7221 -2.7221 0.0000", "0.0000 2.7221 2.7221"], "supercell_matrix": [[-3, -6, -3], [-3, 0, 3], [-3, 0, -3]], "nearest_image_Å": 16.3, "means_over_directions_in_HSE06": {"optical_permittivity": 11.22, "static_permittivity": 11.2}, "masses_of_one_band_and_valley_in_HSE06": {"electron": {"density_of_states": 0.32, "harmonic_mean": 0.26}, "hole": {"density_of_states": 0.57, "harmonic_mean": 0.22}}}, "notes_on_the_results": {"notes_with_values_in_HSE06_unless_they_name_another_method": ["In HSE06, DD-r²SCAN, HISS and r²SCAN the level stops moving along the line before it reaches the conduction band. An excited state, which an extended curve may follow, or other motions could still take it there, so this doesn't show that electrons are captured slowly.", "In HSE06 and HISS the range of the hole's barrier includes an extension from a point at which two orbitals seem to mix, which tends to be too high."]}, "run_times": ["HSE06 relaxation and search for lower electronic states in our DFT code, 3 runs (218 atoms): 39 to 63 s each on one H200.", "HSE06 in our DFT code: both charges' relaxations, the points of both curves, and the searches for lower electronic states (218 atoms): 452 s on one H200.", "HSE06 relaxation of the perfect supercell, and band edges in the primitive cell, in our DFT code (216 atoms): 28 s on one H200.", "HSE06 electron–phonon couplings with the band edges in our DFT code (218 atoms): 454 s on one H200.", "DD-r²SCAN in our DFT code: both charges' relaxations, the points of both curves, and the searches for lower electronic states (218 atoms): 622 s on one H200.", "DD-r²SCAN relaxation of the perfect supercell, and band edges in the primitive cell, in our DFT code (216 atoms): 21 s on one H200.", "HISS in our DFT code: both charges' relaxations, the points of both curves, and the searches for lower electronic states (218 atoms): 538 s on one H200.", "HISS relaxation of the perfect supercell, and band edges in the primitive cell, in our DFT code (216 atoms): 29 s on one H200.", "r²SCAN in our DFT code: both charges' relaxations, the points of both curves, and the searches for lower electronic states (218 atoms): 4,205 s on 32 vCPUs (Intel Xeon).", "r²SCAN relaxation of the perfect supercell, and band edges in the primitive cell, in our DFT code (216 atoms): 48 s on 32 vCPUs (AMD EPYC)."]}